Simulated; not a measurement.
{"formula": "C5H9EuN2O8", "space_group": "C222_1", "property": "refractive index and optical absorption", "method": {"name": "r²SCAN+rVV10 by independent particles, moved to HSE06's gap, without excitons, local fields, phonons or spin–orbit coupling", "program": "dft", "known_error": "We have no test on magnets, and in our tests on 54 other crystals with direct gaps over 1.2 eV, it missed the refractive index measured below the gap by 3% on average."}, "notes": ["Spin–orbit coupling, which is left out, splits a partly filled f shell, and may change the gap and this spectrum markedly.", "The onsets share the error of HSE06's gap. We have no test on trivalent europium, whose empty 4f level may set the gap, and in our tests on three chalcogenides of divalent europium, whose gaps start from 4f levels, HSE06 was 1 to 1.5 eV narrower than the measured gap.", "Coordinates of k are in the reciprocal axes of the conventional cell.", "The remaining notes are on the crystal's structure and ground state.", "r²SCAN puts Eu's filled 4f levels too high, which narrows the gap of a compound of divalent Eu or closes it, and its volume can be 5% too small. It also binds trivalent Eu too weakly, by about 0.6 eV for each Eu atom beyond its usual error, in our test against measurement.", "Beside the open 4f shell of trivalent Ce, Eu or Yb, the gap in r²SCAN+rVV10 usually opens at the 4f levels, and was 4 to 8 times too narrow in our tests on five oxides.", "r²SCAN+rVV10 can choose the wrong magnetic order, or give one to a crystal that really has none."], "caution": "Some of these results are doubtful; see the notes after them.", "structure": {"cell": {"a": 6.692, "b": 18.586, "c": 8.54}, "sites": [["N", "8c", 0.1391, 0.0591, 0.3315], ["H", "4a", 0.2608, 0, 0], ["H", "4b", 0, 0.1502, 0.25], ["H", "4b", 0, 0.8111, 0.25], ["H", "8c", 0.1578, 0.0047, 0.3268], ["H", "8c", 0.2042, 0.214, 0.0471], ["H", "8c", 0.2345, 0.09, 0.3963], ["Eu", "4b", 0, 0.3564, 0.25], ["C", "4a", 0.426, 0, 0], ["C", "4b", 0, 0.0916, 0.25], ["C", "4b", 0, 0.8705, 0.25], ["C", "8c", 0.2348, 0.26, 0.9682], ["O", "8c", 0.0158, 0.4522, 0.0753], ["O", "8c", 0.1613, 0.0979, 0.7806], ["O", "8c", 0.1772, 0.321, 0.0116], ["O", "8c", 0.1749, 0.2521, 0.3422]], "relaxed_in": "r²SCAN+rVV10", "starting_structure": "a measured one from the Crystallography Open Database"}, "values": {"refractive_index_at_long_wavelengths": 1.56, "electronic_permittivity": 2.44, "refractive_index_at_589_nm": 1.58, "refractive_index_at_589_nm_by_polarisation": {"along a": 1.59, "along b": 1.61, "along c": 1.55}, "birefringence_at_long_wavelengths": 0.058, "birefringence_at_589_nm": 0.063, "abbe_number": 32, "onset_of_direct_absorption_at_1_per_μm_eV": 3.6, "onset_above_band_gap_eV": 0.04, "onset_of_direct_absorption_at_10_per_μm_eV": 8.23, "direct_absorption_at_589_nm_per_μm": 0, "efficiency_of_an_ideal_solar_cell_0.5_μm_thick_by_direct_absorption_percent": 0.9}, "ground_state": {"method": "r²SCAN+rVV10", "program": "dft", "energy_above_hull_meV_per_atom": 131, "magnetic_order": "ferromagnetic", "kind_of_order_is_decided_in_this_method": false}, "notes_on_the_results": {"notes": ["Every transition is moved up by 2.81 eV, which makes the least direct gap 3.59 eV, as in HSE06. The band gap in HSE06 is 3.56 eV, and without phonons nothing is absorbed between the two.", "The transition across r²SCAN+rVV10's least direct gap, at a point near k = (0.2, 1, 0), is forbidden or nearly so: its Kane energy 2|p|²/m is under 0.01 eV. No transition at that point up to 3.0 eV higher has a mean Kane energy of 1 eV.", "Up to 11 eV, the mean ε₂, smoothed, has peaks of 0.60 at 4.2 eV, 3.0 at 8.8 eV and 2.7 at 9.4 eV.", "The shift exceeds the gap that it corrects, so the strength of the absorption near the edge is uncertain. Where that absorption is strong, the index is uncertain too, even at long wavelengths. In a magnet one shift for all transitions is crude, and those within an ion's own shell, which colour many such crystals, are missing. r²SCAN+rVV10 misplaces the f levels of Eu, so the transitions from or to them are unreliable.", "The remaining notes are on the crystal's structure and ground state.", "Its Eu has a moment of about 6 μB, which marks it as trivalent, or nearly so. The real trivalent ion has no moment in its ground state, since its orbital moment, which is left out here, cancels its spin. r²SCAN+rVV10 also puts its one empty majority-spin 4f level at or just above the Fermi level, which closes any real gap or makes it far too narrow.", "The magnetic order is undecided, since the lowest states are too close to rank with confidence."]}, "run_times": {"this_property": ["HSE06 single point with band energies (50 atoms, 3×3×3 k-mesh, bands at 4 k-points, spin-polarised): 14 min on 16 vCPUs (AMD EPYC).", "r²SCAN+rVV10 single point with independent-particle optics, 2 runs (50 atoms, 72 k-points, spin-polarised): 3.9 min (1 k-point for the optics, 85 empty bands) and 35 min (150 empty bands) on 16 vCPUs (AMD EPYC).", "Together these used 14 vCPU-hours."]}}